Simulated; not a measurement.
{"material": "amorphous Al₀.₆Si₀.₄O₀.₃₈N₀.₈₈ on GaSb", "family": "amorphous insulators on silicon, germanium and other cubic channels", "design": {"channel": "GaSb", "host": "Al", "guest": "Si", "share": 0.4, "nitrogen": 0.7}, "what": "one cell of amorphous Al₀.₆Si₀.₄O₀.₃₈N₀.₈₈", "formula": "Al35N51O22Si23", "method": "Quenched from the melt with the learned potential PET-MAD, which also gave the vibrations, and relaxed with its cell in r²SCAN (our DFT code). The gap with vibrations is from one snapshot, so its difference from the gap at rest is noisy. A gap is at Γ. It passes over one filled level for every 20 anions, and up to as many empty ones that are spread over fewer than ten atoms. The optical permittivity is from r²SCAN in VASP.", "check_against_measurements": {"summary": "This method failed its check, against internal photoemission from one group on 12 channels and photoemission from seven groups on silicon. Between channels, a change in the insulator's conduction edge over the channel's valence edge was 0.68 eV off (root mean square), where 0.5 was allowed and predicting no change gives 0.70. A change of insulator was 0.69 eV off for electrons, against 0.64, and 0.87 for holes, against 0.92. Without silica, both were about twice as far off as predicting no change. Against internal photoemission, the conduction edges of insulators other than silica lay 0.5 eV too low on silicon, on average, and 0.5 eV too high on germanium. Barriers for holes were 0.7 eV too high on average, and Al₂O₃'s and HfO₂'s on silicon 0.9 to 2.3 eV too high. Nine of the alloy channels weren't compared, SiGe among them. The channel's gap, which the barrier for electrons subtracts, is unchecked, as are the density, the permittivity and the bonds.", "properties": {}}, "caveats": ["By our own rule, a cell is partly crystallised if its cations' strongest Bragg peak is over half a perfect crystal's. Glassy ones have 0.15 to 0.4 of it, and some lie between.", "The hybrid's gaps of these glasses can miss those of real films by about 2 eV either way. Silica's is 9.9 eV against a measured 8.9 (Afanas'ev and Stesmans, 2000)."], "quench_ps": 13.8, "partly_crystallised": false, "density_g_cm3": 2.755, "optical_permittivity_zz": 3.437, "gap_ev": {"r2scan": 3.3, "hse06": 4.184, "dielectric_dependent_pbe0": 5.277, "dielectric_dependent_pbe0_with_vibrations": 5.119}, "cations": {"Al": {"anions_around": 4.057, "median_bond_angstrom": 1.875}, "Si": {"anions_around": 3.957, "median_bond_angstrom": 1.719}}, "largest_force_left_ev_angstrom": 0.022, "structure_from_learned_potential": {"lattice_angstrom": [[11.71, 0.0, 0.0], [0.0, 11.71, 0.0], [0.0, 0.0, 11.71]], "sites_fractional": [["O", 0.5692, 0.2607, 0.7778], ["N", 0.9691, 0.9368, 0.0697], ["N", 0.7673, 0.3013, 0.0038], ["Al", 0.7536, 0.5945, 0.2687], ["Al", 0.0544, 0.1279, 0.7005], ["Si", 0.5248, 0.2452, 0.1634], ["N", 0.4045, 0.5154, 0.1915], ["N", 0.0798, 0.8228, 0.6384], ["Al", 0.2325, 0.9949, 0.3492], ["N", 0.808, 0.1023, 0.4362], ["Al", 0.9393, 0.9499, 0.9037], ["Si", 0.4008, 0.3983, 0.4624], ["N", 0.3851, 0.4602, 0.6015], ["Al", 0.2709, 0.5394, 0.8962], ["Si", 0.7192, 0.747, 0.07], ["N", 0.2112, 0.4799, 0.0307], ["Si", 0.0535, 0.3642, 0.5629], ["Si", 0.0911, 0.7496, 0.767], ["O", 0.1772, 0.0351, 0.6689], ["Al", 0.4637, 0.1393, 0.3955], ["Al", 0.1302, 0.4525, 0.3272], ["Al", 0.0685, 0.2401, 0.1613], ["N", 0.4159, 0.596, 0.9023], ["Si", 0.334, 0.8059, 0.4703], ["N", 0.7746, 0.5267, 0.4078], ["O", 0.6694, 0.6816, 0.7738], ["Al", 0.0577, 0.8001, 0.0167], ["O", 0.9985, 0.513, 0.3602], ["N", 0.3895, 0.0159, 0.3271], ["N", 0.4425, 0.8937, 0.1202], ["N", 0.3861, 0.2583, 0.1145], ["N", 0.8811, 0.9494, 0.3135], ["N", 0.9569, 0.6701, 0.7188], ["O", 0.5825, 0.6508, 0.5687], ["N", 0.3013, 0.6953, 0.1041], ["Si", 0.1118, 0.9828, 0.1083], ["N", 0.1514, 0.1222, 0.0725], ["Al", 0.3097, 0.1455, 0.0421], ["Si", 0.7624, 0.9303, 0.6815], ["Al", 0.3001, 0.3917, 0.1379], ["O", 0.7209, 0.3081, 0.547], ["O", 0.2393, 0.4069, 0.8332], ["Al", 0.0393, 0.1693, 0.4238], ["Al", 0.0728, 0.1619, 0.9345], ["N", 0.0213, 0.2902, 0.0076], ["O", 0.7823, 0.1175, 0.1722], ["N", 0.1767, 0.8987, 0.0127], ["N", 0.5472, 0.1038, 0.5432], ["N", 0.7911, 0.6662, 0.9638], ["Al", 0.6442, 0.6153, 0.9057], ["N", 0.0326, 0.662, 0.0743], ["Si", 0.8576, 0.0981, 0.2905], ["O", 0.9394, 0.6753, 0.4908], ["N", 0.5918, 0.3769, 0.1736], ["Al", 0.1658, 0.6054, 0.1141], ["Al", 0.1094, 0.4037, 0.9349], ["O", 0.6491, 0.4664, 0.9295], ["O", 0.1548, 0.1885, 0.8102], ["Si", 0.5925, 0.7391, 0.6742], ["N", 0.8121, 0.2851, 0.7875], ["N", 0.0187, 0.0243, 0.512], ["Al", 0.2841, 0.3753, 0.6953], ["O", 0.1522, 0.9482, 0.2346], ["N", 0.224, 0.8991, 0.4711], ["Al", 0.2814, 0.1117, 0.7658], ["N", 0.9642, 0.0873, 0.8279], ["N", 0.986, 0.4583, 0.8544], ["O", 0.6082, 0.5942, 0.2432], ["Al", 0.4404, 0.6108, 0.5904], ["Al", 0.8562, 0.8835, 0.1759], ["O", 0.5508, 0.1857, 0.2856], ["N", 0.8053, 0.7231, 0.1878], ["Al", 0.6712, 0.3244, 0.8626], ["Si", 0.366, 0.7144, 0.8302], ["N", 0.3793, 0.7777, 0.3296], ["Si", 0.4382, 0.9808, 0.8592], ["N", 0.7305, 0.8901, 0.0622], ["Si", 0.9506, 0.7622, 0.5968], ["Si", 0.7112, 0.9525, 0.9324], ["O", 0.4432, 0.8746, 0.5305], ["Al", 0.8653, 0.7347, 0.8411], ["Al", 0.7036, 0.4198, 0.0785], ["Al", 0.8897, 0.6192, 0.0849], ["N", 0.5265, 0.4461, 0.4037], ["O", 0.8083, 0.5048, 0.146], ["N", 0.8509, 0.8729, 0.5754], ["N", 0.5694, 0.9468, 0.9158], ["Si", 0.5122, 0.9675, 0.6048], ["N", 0.5767, 0.7082, 0.0282], ["N", 0.4361, 0.0236, 0.7191], ["N", 0.9264, 0.4528, 0.5804], ["Al", 0.2438, 0.5412, 0.5413], ["Al", 0.6716, 0.4276, 0.4598], ["N", 0.9926, 0.2449, 0.6204], ["Al", 0.8997, 0.3437, 0.9175], ["Si", 0.4216, 0.8968, 0.2605], ["O", 0.2799, 0.4668, 0.4111], ["N", 0.1812, 0.3367, 0.2283], ["Si", 0.8874, 0.9751, 0.4608], ["Si", 0.5174, 0.8445, 0.0063], ["N", 0.3953, 0.8366, 0.907], ["Si", 0.7331, 0.1678, 0.0529], ["N", 0.765, 0.0873, 0.9327], ["N", 0.0082, 0.8117, 0.8703], ["N", 0.3731, 0.262, 0.4347], ["O", 0.5946, 0.171, 0.0652], ["O", 0.1847, 0.5854, 0.2636], ["N", 0.3472, 0.079, 0.9092], ["N", 0.1046, 0.3239, 0.4386], ["N", 0.6243, 0.8806, 0.6545], ["Al", 0.3235, 0.6473, 0.2567], ["Al", 0.4311, 0.6147, 0.0601], ["Al", 0.7048, 0.147, 0.5415], ["N", 0.2199, 0.6814, 0.8103], ["Al", 0.0009, 0.5169, 0.7137], ["N", 0.7615, 0.078, 0.6813], ["N", 0.7976, 0.8878, 0.8242], ["Si", 0.8216, 0.1365, 0.8022], ["O", 0.1817, 0.1279, 0.3816], ["O", 0.343, 0.234, 0.6921], ["N", 0.3134, 0.6762, 0.529], ["N", 0.9746, 0.1808, 0.2766], ["O", 0.4521, 0.7182, 0.7148], ["Al", 0.2339, 0.2655, 0.3664], ["Al", 0.4872, 0.1796, 0.686], ["N", 0.1438, 0.4593, 0.634], ["Si", 0.1289, 0.942, 0.5671], ["Al", 0.8521, 0.3194, 0.6357], ["Si", 0.5317, 0.4798, 0.2567], ["Al", 0.3062, 0.8375, 0.0469], ["Si", 0.9081, 0.5412, 0.4585]]}, "structure_after_r2scan": {"lattice_angstrom": [[11.768, -0.018, -0.138], [-0.018, 11.828, 0.116], [-0.138, 0.116, 11.507]], "sites_fractional": [["O", 0.5706, 0.2629, 0.7687], ["N", 0.9705, 0.9348, 0.0694], ["N", 0.7666, 0.303, 0.0014], ["Al", 0.7522, 0.5937, 0.267], ["Al", 0.051, 0.1198, 0.6938], ["Si", 0.5242, 0.2488, 0.1601], ["N", 0.4033, 0.5141, 0.1936], ["N", 0.0781, 0.8181, 0.6352], ["Al", 0.2308, 0.0012, 0.3547], ["N", 0.8062, 0.1, 0.4354], ["Al", 0.9404, 0.9484, 0.9026], ["Si", 0.4035, 0.3987, 0.4639], ["N", 0.3871, 0.4608, 0.6047], ["Al", 0.2703, 0.5382, 0.8963], ["Si", 0.7221, 0.7479, 0.0702], ["N", 0.2083, 0.4801, 0.0313], ["Si", 0.0563, 0.3661, 0.5627], ["Si", 0.0895, 0.7482, 0.7679], ["O", 0.1774, 0.0279, 0.6768], ["Al", 0.4623, 0.1419, 0.3927], ["Al", 0.1301, 0.4519, 0.325], ["Al", 0.0695, 0.2369, 0.1635], ["N", 0.4144, 0.5945, 0.9026], ["Si", 0.3299, 0.8061, 0.4725], ["N", 0.7758, 0.5223, 0.4062], ["O", 0.6722, 0.6849, 0.7701], ["Al", 0.0586, 0.8013, 0.0204], ["O", 0.0007, 0.5155, 0.3593], ["N", 0.3848, 0.0208, 0.3216], ["N", 0.4455, 0.8906, 0.1212], ["N", 0.3844, 0.2602, 0.1128], ["N", 0.8832, 0.951, 0.3155], ["N", 0.9553, 0.669, 0.7209], ["O", 0.5781, 0.6568, 0.5648], ["N", 0.3038, 0.6923, 0.1018], ["Si", 0.1118, 0.9826, 0.1112], ["N", 0.1522, 0.1205, 0.0737], ["Al", 0.3094, 0.1438, 0.0441], ["Si", 0.7617, 0.9308, 0.6816], ["Al", 0.2991, 0.3914, 0.1388], ["O", 0.7238, 0.3036, 0.5426], ["O", 0.2415, 0.4045, 0.8369], ["Al", 0.039, 0.1749, 0.4332], ["Al", 0.0718, 0.1615, 0.9323], ["N", 0.0213, 0.2863, 0.007], ["O", 0.7807, 0.1184, 0.1714], ["N", 0.1786, 0.8968, 0.0221], ["N", 0.5459, 0.1032, 0.54], ["N", 0.7929, 0.6692, 0.9648], ["Al", 0.6485, 0.6173, 0.9039], ["N", 0.033, 0.6627, 0.0747], ["Si", 0.8585, 0.0987, 0.2911], ["O", 0.9345, 0.6743, 0.4891], ["N", 0.5912, 0.3794, 0.1701], ["Al", 0.1672, 0.6054, 0.111], ["Al", 0.1098, 0.4006, 0.9355], ["O", 0.6528, 0.4686, 0.9212], ["O", 0.1525, 0.1868, 0.807], ["Si", 0.5907, 0.7433, 0.671], ["N", 0.8141, 0.2832, 0.7839], ["N", 0.0169, 0.0257, 0.5231], ["Al", 0.2865, 0.3746, 0.6985], ["O", 0.1441, 0.9544, 0.2439], ["N", 0.2236, 0.9012, 0.4758], ["Al", 0.2788, 0.1123, 0.7673], ["N", 0.9622, 0.0864, 0.8272], ["N", 0.9864, 0.4554, 0.8538], ["O", 0.6072, 0.5931, 0.2409], ["Al", 0.4406, 0.6108, 0.5927], ["Al", 0.8596, 0.8824, 0.1786], ["O", 0.5518, 0.1884, 0.2851], ["N", 0.8092, 0.7217, 0.191], ["Al", 0.6728, 0.326, 0.8555], ["Si", 0.3654, 0.7137, 0.8304], ["N", 0.3712, 0.7817, 0.3293], ["Si", 0.4377, 0.9811, 0.8597], ["N", 0.7331, 0.8895, 0.065], ["Si", 0.9473, 0.7602, 0.5955], ["Si", 0.7111, 0.9546, 0.9338], ["O", 0.4407, 0.8749, 0.5313], ["Al", 0.8664, 0.7371, 0.8413], ["Al", 0.704, 0.4204, 0.075], ["Al", 0.8915, 0.6203, 0.0889], ["N", 0.5287, 0.4443, 0.4045], ["O", 0.8069, 0.506, 0.1451], ["N", 0.8492, 0.8716, 0.577], ["N", 0.5698, 0.9449, 0.9154], ["Si", 0.5103, 0.9692, 0.6037], ["N", 0.5798, 0.7085, 0.0263], ["N", 0.4355, 0.025, 0.7174], ["N", 0.9293, 0.4509, 0.58], ["Al", 0.2463, 0.5393, 0.5403], ["Al", 0.6744, 0.4221, 0.4554], ["N", 0.9941, 0.2413, 0.6096], ["Al", 0.8999, 0.3426, 0.9167], ["Si", 0.4156, 0.9002, 0.2605], ["O", 0.2837, 0.4662, 0.4108], ["N", 0.1813, 0.3352, 0.2283], ["Si", 0.8869, 0.9761, 0.4641], ["Si", 0.5188, 0.8426, 0.0074], ["N", 0.3947, 0.836, 0.906], ["Si", 0.7297, 0.1708, 0.0504], ["N", 0.7602, 0.0902, 0.9312], ["N", 0.01, 0.8141, 0.869], ["N", 0.3758, 0.2635, 0.4363], ["O", 0.592, 0.176, 0.0619], ["O", 0.186, 0.5844, 0.2632], ["N", 0.3483, 0.0764, 0.9118], ["N", 0.1075, 0.3284, 0.4383], ["N", 0.6235, 0.8834, 0.6529], ["Al", 0.3238, 0.6462, 0.2586], ["Al", 0.4331, 0.6133, 0.0613], ["Al", 0.7031, 0.145, 0.5381], ["N", 0.2189, 0.6814, 0.8113], ["Al", 0.0023, 0.5173, 0.7135], ["N", 0.7617, 0.0764, 0.6789], ["N", 0.7983, 0.8901, 0.8276], ["Si", 0.8208, 0.1361, 0.8011], ["O", 0.1822, 0.1306, 0.3968], ["O", 0.3409, 0.2338, 0.6926], ["N", 0.3121, 0.675, 0.5299], ["N", 0.9745, 0.1821, 0.281], ["O", 0.4529, 0.7194, 0.7159], ["Al", 0.2338, 0.2665, 0.3712], ["Al", 0.4841, 0.1797, 0.6815], ["N", 0.146, 0.4601, 0.6347], ["Si", 0.1288, 0.9397, 0.5713], ["Al", 0.8559, 0.3159, 0.6308], ["Si", 0.532, 0.4788, 0.2554], ["Al", 0.3087, 0.8343, 0.0456], ["Si", 0.9094, 0.5403, 0.4561]]}, "run_times": ["r²SCAN and HSE06 on the channel's crystal in our DFT code (8 atoms): 64 s on 16 vCPUs (AMD EPYC).", "melt, quench and vibrations of the glass with PET-MAD, 6 runs (131 atoms): 1,250 to 4,583 s each on 4 vCPUs (AMD EPYC, Intel Xeon).", "r²SCAN relaxation of the glass in our DFT code, 6 runs (131 atoms): 103 to 404 s each on 16 vCPUs (AMD EPYC, Intel Xeon).", "levels of the glass in our DFT code, once with HSE06 and twice with dielectric-dependent PBE0, 6 runs (131 atoms): 139 to 274 s each on 16 vCPUs (AMD EPYC).", "melt and quench of the insulator on the channel with PET-MAD, 10 runs (300 atoms): 1,327 to 4,661 s each on 16 vCPUs (AMD EPYC).", "r²SCAN relaxation of the stack in our DFT code, 10 runs (300 atoms): 220 to 861 s each on 16 vCPUs (AMD EPYC, Intel Xeon)."]}